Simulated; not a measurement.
{"material": "amorphous Al₆₂Si₂₉Hf₉ oxide", "family": "amorphous high-κ oxides", "design": {"base": "Al", "second": "Hf", "second_percent": 9, "third": "Si", "third_percent": 29, "fourth": null, "fourth_percent": 0, "nitrogen": 0}, "nominal_atomic_percent": {"Al": 23.05, "Hf": 3.35, "O": 62.83, "Si": 10.78}, "method": "One cell of this glass, which learned potentials quenched from the melt and DFT then relaxed. One cell's values scatter about the glass's. Springs kept the hot anions from pairing. So fast a quench leaves more disorder than a real glass has, and the composition may really crystallise or unmix. VASP then calculated the cells in r²SCAN+rVV10 at one k-point, without spin. A cell counts as relaxed if no force is over 0.15 eV/Å. A learned potential proposes how the ions follow a strain or a field, and directions in which it slides are pinned. That can leave one cell's modulus a fifth too high. The moduli are Voigt's averages, an upper bound. Neighbours are counted within 1.32 times the cation's usual distance to its three nearest anions, and their means are over the cations. The mean bond length averages each kind of bond's median. The formation energy is from the elements' crystals and molecules, whose runs had their own cutoff and k-meshes, with no correction. The electrons' responses are plain r²SCAN's. The spectrum is of independent electrons on a finer mesh, with the empty bands raised by HSE06's shift. Tauc's line is fitted where α is 30,000 to 200,000 per cm, and no gap is given where it ends well below the cells' lowest transitions. The index is at 633 nm, from ε∞ in a finite field, with that spectrum's dispersion.", "check_against_measurements": {"summary": "Against measurements on dense films and bulk glasses of oxides and oxynitrides, this method's mean error, and its root-mean-square error in a change, were: density 1% low and 5% (45 cases); Young's modulus 18% low and 21% (29 cases); index 1% high and 3% (34 cases); dielectric constant κ 3% low and 37% (76 cases); Tauc gap 13% low and 23% (31 cases, and 1 with no value). Over amorphous materials of all sorts, they were 1% high and 2% for 50 bond lengths, and 1% high and 13% for 53 coordination numbers. No formation energy or thermal conductivity was compared.", "properties": {"density": {"bar": "met", "least_change_taken_as_resolved": "12%"}, "Young's modulus": {"bar": "missed, with an error in a change of 21% (23% among films), against a bar of 11% and 64% for predicting no change", "least_change_taken_as_resolved": "26%"}, "refractive index": {"bar": "missed, with an error in a change of 4.1% among films, against a bar of 3.5% and 19% for predicting no change", "least_change_taken_as_resolved": "7%"}, "dielectric constant κ": {"bar": "missed, with an error in a change of 37% (45% among films), against a bar of 15% and 90% for predicting no change", "least_change_taken_as_resolved": "57%"}, "Tauc gap": {"bar": "missed, with an error in a change of 23%, against a bar of 9% and 39% for predicting no change", "least_change_taken_as_resolved": "26%"}, "mean bond length": {"bar": "missed, with an error in a change of 2.7% among films, against a bar of 2% and 22% for predicting no change", "least_change_taken_as_resolved": "4%"}, "mean coordination number": {"bar": "missed, with an error in a change of 13% (15% among films), against a bar of 10% and 69% for predicting no change", "least_change_taken_as_resolved": "17%"}}}, "atoms_in_the_cell": {"Al": 24, "Hf": 3, "O": 64, "Si": 11}, "density_g_per_cm3": 3.327, "youngs_modulus_gpa": 113.081, "mean_coordination": 4.421, "mean_bond_length_angstrom": 1.787, "formation_energy_ev_per_atom": -3.142, "static_dielectric_constant": 7.152, "refractive_index": 1.632, "tauc_gap_ev": 5.95, "bulk_modulus_gpa": 76.054, "shear_modulus_gpa": 45.153, "electronic_dielectric_constant": 2.624, "hse06_gap_between_levels_at_gamma_ev": 5.352, "failures": [], "structure_from_the_learned_potential": {"cubic_cell_side_angstrom": 10.812, "positions_angstrom": {"Al": [[5.766, 7.043, 10.163], [2.207, 0.746, 1.104], [8.693, 6.821, 5.287], [4.53, 7.313, 2.243], [6.442, 9.608, 9.287], [4.031, 4.186, 3.814], [1.03, 5.247, 3.478], [2.13, 8.868, 5.217], [3.906, 0.795, 5.032], [0.289, 2.677, 10.292], [10.117, 6.415, 8.063], [9.157, 1.354, 5.837], [8.424, 4.795, 6.443], [1.256, 7.391, 10.286], [3.598, 5.121, 9.656], [4.3, 0.86, 7.885], [3.623, 3.348, 6.558], [1.458, 0.712, 6.494], [1.541, 10.668, 9.226], [7.657, 7.828, 7.765], [6.685, 10.536, 6.223], [6.821, 1.429, 9.97], [9.152, 4.805, 3.091], [3.591, 9.539, 10.482]], "Hf": [[6.641, 4.602, 1.371], [5.01, 1.611, 1.953], [9.61, 7.146, 1.102]], "O": [[0.941, 3.544, 0.846], [3.855, 0.201, 0.691], [9.365, 2.929, 10.29], [6.451, 10.275, 1.864], [0.705, 3.38, 8.791], [0.606, 0.251, 7.899], [3.316, 8.378, 1.356], [4.96, 0.181, 6.333], [3.552, 3.908, 0.164], [2.451, 10.628, 5.287], [6.562, 1.683, 3.195], [2.883, 1.697, 6.977], [7.452, 6.644, 6.548], [0.758, 7.836, 1.221], [7.248, 7.811, 9.485], [4.114, 6.148, 3.546], [0.287, 1.646, 5.557], [3.924, 4.892, 5.552], [2.458, 4.448, 2.74], [5.08, 8.736, 10.073], [7.366, 1.388, 6.525], [3.294, 10.686, 8.957], [8.985, 1.636, 4.158], [5.12, 3.725, 2.499], [6.855, 9.377, 7.548], [6.877, 10.034, 4.593], [7.41, 2.672, 8.76], [5.763, 0.492, 8.951], [1.433, 10.294, 1.923], [0.708, 8.984, 6.201], [3.881, 2.591, 4.773], [2.502, 6.265, 10.325], [9.192, 10.497, 6.359], [8.732, 8.909, 1.302], [10.303, 6.917, 10.011], [4.571, 0.114, 3.491], [10.506, 5.884, 2.532], [8.65, 0.833, 1.709], [1.173, 1.097, 10.506], [9.453, 8.142, 7.643], [9.301, 8.356, 4.935], [2.897, 2.135, 1.94], [0.983, 5.978, 8.104], [1.837, 9.062, 9.985], [3.051, 4.328, 8.084], [3.441, 7.781, 5.731], [1.323, 3.91, 6.327], [6.882, 4.023, 6.516], [5.097, 5.809, 9.234], [10.725, 3.961, 4.068], [5.049, 2.565, 7.515], [8.166, 5.887, 1.846], [8.286, 5.31, 4.503], [5.568, 6.428, 1.07], [7.364, 4.693, 10.395], [1.909, 8.35, 3.58], [1.753, 6.06, 4.776], [8.26, 3.439, 2.336], [8.924, 4.951, 8.367], [9.863, 5.911, 6.323], [7.593, 10.624, 10.387], [5.423, 8.365, 3.234], [6.237, 2.319, 0.518], [9.42, 3.203, 6.296]], "Si": [[8.395, 3.896, 9.474], [1.841, 8.762, 2.069], [6.635, 2.673, 7.237], [3.313, 6.365, 5.02], [1.425, 4.459, 7.894], [8.117, 1.869, 2.882], [7.946, 10.299, 1.176], [5.865, 9.862, 3.384], [2.465, 3.619, 1.303], [0.059, 3.264, 5.535], [9.933, 9.063, 6.258]]}}, "structure_relaxed_by_dft": {"cubic_cell_side_angstrom": 10.789, "positions_angstrom": {"Al": [[5.752, 7.03, 10.143], [2.188, 0.751, 1.119], [8.692, 6.807, 5.252], [4.517, 7.288, 2.243], [6.437, 9.59, 9.272], [4.024, 4.182, 3.814], [1.031, 5.251, 3.475], [2.133, 8.836, 5.223], [3.896, 0.792, 5.018], [0.28, 2.668, 10.267], [10.105, 6.401, 8.034], [9.14, 1.355, 5.834], [8.404, 4.793, 6.412], [1.254, 7.367, 10.271], [3.596, 5.109, 9.638], [4.288, 0.856, 7.874], [3.599, 3.336, 6.547], [1.452, 0.703, 6.48], [1.525, 10.642, 9.211], [7.634, 7.802, 7.75], [6.677, 10.513, 6.212], [6.814, 1.431, 9.942], [9.14, 4.8, 3.062], [3.586, 9.524, 10.463]], "Hf": [[6.622, 4.574, 1.367], [4.989, 1.607, 1.945], [9.585, 7.129, 1.084]], "O": [[0.929, 3.547, 0.838], [3.836, 0.203, 0.701], [9.332, 2.92, 10.26], [6.436, 10.258, 1.853], [0.686, 3.385, 8.771], [0.589, 0.248, 7.884], [3.308, 8.357, 1.359], [4.951, 0.182, 6.318], [3.558, 3.884, 0.158], [2.446, 10.595, 5.278], [6.542, 1.683, 3.183], [2.871, 1.684, 6.966], [7.455, 6.626, 6.523], [0.75, 7.821, 1.22], [7.242, 7.79, 9.474], [4.104, 6.133, 3.552], [0.29, 1.637, 5.541], [3.928, 4.876, 5.559], [2.454, 4.452, 2.732], [5.077, 8.724, 10.058], [7.352, 1.384, 6.509], [3.279, 10.667, 8.944], [8.967, 1.655, 4.159], [5.106, 3.717, 2.497], [6.845, 9.356, 7.535], [6.875, 10.02, 4.58], [7.385, 2.676, 8.73], [5.75, 0.492, 8.932], [1.427, 10.273, 1.942], [0.713, 8.95, 6.205], [3.856, 2.581, 4.759], [2.48, 6.217, 10.337], [9.167, 10.473, 6.348], [8.72, 8.892, 1.304], [10.281, 6.895, 9.973], [4.56, 0.111, 3.481], [10.49, 5.885, 2.524], [8.647, 0.834, 1.714], [1.156, 1.092, 10.492], [9.428, 8.119, 7.62], [9.293, 8.344, 4.905], [2.877, 2.139, 1.95], [1.001, 5.979, 8.069], [1.832, 9.037, 9.968], [3.048, 4.304, 8.079], [3.439, 7.76, 5.763], [1.34, 3.887, 6.312], [6.867, 4.015, 6.473], [5.067, 5.83, 9.179], [10.709, 3.954, 4.048], [5.031, 2.561, 7.496], [8.15, 5.874, 1.824], [8.277, 5.296, 4.479], [5.545, 6.404, 1.062], [7.329, 4.696, 10.356], [1.914, 8.314, 3.587], [1.751, 6.04, 4.79], [8.243, 3.434, 2.319], [8.901, 4.953, 8.336], [9.858, 5.896, 6.293], [7.586, 10.604, 10.363], [5.425, 8.335, 3.226], [6.227, 2.316, 0.514], [9.41, 3.202, 6.293]], "Si": [[8.366, 3.898, 9.443], [1.834, 8.738, 2.076], [6.615, 2.673, 7.209], [3.314, 6.348, 5.033], [1.428, 4.453, 7.875], [8.099, 1.871, 2.88], [7.936, 10.282, 1.174], [5.857, 9.838, 3.374], [2.456, 3.622, 1.299], [0.066, 3.258, 5.515], [9.913, 9.043, 6.243]]}}, "run_times": ["melt and quench on the learned potential PET-MAD-S 1.6 (with VASP's single points, to correct its pressure), 6 runs (97 to 102 atoms): 6,472 to 7,881 s each on 4 vCPUs (AMD EPYC).", "r²SCAN+rVV10 relaxation in VASP, 6 runs (97 to 102 atoms): 178 to 663 s each on 16 vCPUs (AMD EPYC, Intel Xeon).", "r²SCAN response to a field in VASP, 4 runs (100 to 102 atoms): 540 to 1,132 s each on 16 vCPUs (AMD EPYC, Intel Xeon).", "r²SCAN+rVV10 force constants in VASP, 4 runs (100 to 102 atoms): 411 to 706 s each on 16 vCPUs (AMD EPYC, Intel Xeon).", "r²SCAN+rVV10 elastic constants in VASP, 6 runs (97 to 102 atoms): 766 to 1,326 s each on 16 vCPUs (AMD EPYC, Intel Xeon).", "HSE06 levels in VASP, 4 runs (100 to 102 atoms): 146 to 168 s each on 16 vCPUs (AMD EPYC).", "r²SCAN optical spectrum in VASP, 4 runs (100 to 102 atoms): 428 to 563 s each on 16 vCPUs (AMD EPYC, Intel Xeon)."]}